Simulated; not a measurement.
{"formula": "BaZnSiO4", "space_group": "P6_3", "property": "vacancy", "of": {"defect": "Zn vacancy", "charge": 0}, "method": {"name": "r²SCAN supercell, relaxed in a fixed cell", "program": "dft", "known_error": "In 25 pure metals the vacancy's energy was 0.3 eV from the measured one on average and up to 1.1 eV off, and five vacancies other than O's in compounds with a gap were 0.2 to 1.1 eV too low; no alloy or metallic compound was checked, and of magnetic compounds only two oxides, whose O vacancies were 0.3 and 0.9 eV too high."}, "notes": ["Only the neutral defect was calculated, though in a crystal with a gap a charged one may cost less.", "The remaining notes are on the crystal's structure and ground state.", "The gap in r²SCAN is typically 20 to 30% too narrow, by our tests."], "values": {"formation_energy_with_its_atom_put_in_its_element_eV": null, "element_as": null, "change_of_net_moment_muB": null}, "structure": {"cell": {"a": 9.097, "c": 8.727}, "sites": [["Ba", "2a", 0, 0, 0], ["Ba", "2b", "1/3", "2/3", 0.0291], ["Ba", "2b", "1/3", "2/3", 0.5301], ["Zn", "6c", 0.0107, 0.3299, 0.2171], ["Si", "6c", 0.0119, 0.3399, 0.8185], ["O", "6c", 0.0657, 0.3486, 0.9979], ["O", "6c", 0.0882, 0.2344, 0.7297], ["O", "6c", 0.0957, 0.5349, 0.757], ["O", "6c", 0.1945, 0.7616, 0.3009]], "relaxed_in": "r²SCAN", "starting_structure": "a calculated one from the Materials Project"}, "ground_state": {"method": "r²SCAN", "program": "dft", "energy_above_hull_meV_per_atom": 10, "magnetic_order": "none"}, "notes_on_the_results": {"notes": ["Its energy isn't settled. Of the 94 atoms over 5.1 Å away, it moves 6 by more than the 0.5 Å that is allowed. The largest such move is O's 0.85 Å, so the supercell may be too small for it, or the crystal unstable. In a supercell of 126 atoms that repeats every 12.6 Å, the calculation gave 6.48 eV for the vacancy, against hcp Zn (space group P6_3/mmc). A lone vacancy's energy in this crystal may be very different, so nothing here counts as a value. A learned potential (PET-OMat) gave DFT its first guess. Four further starting structures for DFT had a new bond between two of the vacancy's anions. One of those gave the lowest form."]}, "run_times": {"this_property": ["The learned potential PET-OMat, relaxations of a supercell with a vacancy (125 atoms, 1 defect position): 5.4 min on 16 vCPUs (Intel Xeon).", "r²SCAN relaxation in a fixed cell, 9 runs (4 k-points): from 2.1 min (126 atoms, 15 steps) to 7.6 min (125 atoms, spin-polarised, 8 steps) on 16 vCPUs (Intel Xeon), summing to 35 min.", "r²SCAN single point, 22 runs: from 63 s to 4.8 min (both of those: 125 atoms, 4 k-points, spin-polarised) on 16 vCPUs (Intel Xeon), summing to 49 min.", "r²SCAN single point, 2 runs (42 atoms): 28 s (12 k-points) and 46 s (3×3×3 k-mesh) on 4 vCPUs (Intel Xeon).", "Together these used 24 vCPU-hours.", "Its runs, timed or not, include those on the perfect crystal, but not any shared ones behind its element's energy."]}}